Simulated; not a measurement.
{"formula": "Ba3Rh4Sn16", "space_group": "I4/mmm", "property": "electric field gradients and quadrupole couplings", "method": {"name": "r²SCAN", "program": "dft", "known_error": "In our tests on 74 crystals, 83 quadrupole couplings of various elements lay typically 10% from the measured ones, and within 25% four times in five, though small ones can be far off."}, "notes": ["The gradients are for atoms at rest. Vzz is the tensor's principal value of largest size. A coupling is the size of eQVzz/h, for the isotope's tabulated quadrupole moment Q (Stone, IAEA, INDC(NDS)-0833, 2021). A site's number counts its element's sites in the structure's order.", "Spin–orbit coupling is left out, which can move the gradients at and beside Sn. In our tests it moved some heavy elements' by next to nothing, and Bi's in Bi₂Se₃ by over half.", "The remaining notes are on the crystal's structure and ground state.", "r²SCAN puts grey tin, the reference for Sn, about 0.1 eV per atom too far below white tin, the metal (against the real difference in Mehl et al., arXiv:2010.07168). So a metal's formation energy can be about 0.1 eV too high for each Sn atom, as our fit to measured intermetallics also finds, with a wide scatter. That changes its energy above the hull only where elemental Sn is a competing phase."], "caution": "Some of these results are doubtful; see the notes after them.", "values": {"sites": {"Ba1": {"Vzz_1e21_V_per_m2": 1.38, "asymmetry": 0.0, "Vzz_axis": "along c", "isotope": "137Ba", "quadrupole_coupling_size_MHz": 7.9, "highest_NQR_line_MHz": 3.95}, "Ba2": {"Vzz_1e21_V_per_m2": -0.7, "asymmetry": 0.0, "Vzz_axis": "along c (towards a neighbouring Rh)", "isotope": "137Ba", "quadrupole_coupling_size_MHz": 4.02, "highest_NQR_line_MHz": 2.01}, "Rh": {"Vzz_1e21_V_per_m2": 1.89, "asymmetry": 0.44}, "Sn1": {"Vzz_1e21_V_per_m2": 2.93, "asymmetry": 0.0}, "Sn2": {"Vzz_1e21_V_per_m2": null}, "Sn3": {"Vzz_1e21_V_per_m2": -3.64, "asymmetry": 0.21}, "Sn4": {"Vzz_1e21_V_per_m2": -22.8, "asymmetry": 0.82}}}, "structure": {"cell": {"a": 7.154, "c": 24.516}, "sites": [["Ba", "2a", 0, 0, 0], ["Ba", "4d", 0, 0.5, 0.25], ["Rh", "8g", 0, 0.5, 0.0889], ["Sn", "4e", 0, 0, 0.1976], ["Sn", "4e", 0, 0, 0.3108], ["Sn", "8j", 0.2136, 0.5, 0], ["Sn", "16m", 0.2433, 0.2433, 0.1241]], "relaxed_in": "r²SCAN", "starting_structure": "a guess, made by putting other elements into another crystal's structure, and relaxing or resizing it with learned potentials"}, "ground_state": {"method": "r²SCAN", "program": "dft", "energy_above_hull_meV_per_atom": 44, "magnetic_order": "none"}, "notes_on_the_results": {"notes": ["In 10²¹ V/m², Vzz comes out as −0.61 (asymmetry 0.00) at Sn2. That isn't given as a value, since it changes much with the k-points.", "At Ba1, a coarser mesh of k-points changes the gradient by 5%.", "At Rh, Sn1, Sn3 and Sn4, a coarser mesh of k-points may change the gradient by up to a quarter, or by 0.04 × 10²¹ V/m² where it is small.", "Where the asymmetry is near 1, Vzz's sign and axis say little."]}, "run_times": {"this_property": ["r²SCAN single point with electric field gradients, 2 runs (23 atoms): 23 s (147 k-points) and 43 s (392 k-points) on 16 vCPUs (Intel Xeon)."]}}